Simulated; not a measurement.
{"material": "amorphous Ti₆₂N₂₆Zn₁₂", "nominal_atomic_percent": {"N": 26.0, "Ti": 62.0, "Zn": 12.0}, "how_its_cells_were_made": "The learned potential PET-MAD-S 1.6 cooled 6 melts of about 100 atoms (starting temperature 2800 to 3200 K) at 65 to 540 K/ps, with its pressure corrected to DFT's, to 45% of their starting temperature, and then to 300 K in a few ps. VASP, in r²SCAN at one k-point, without spin, then relaxed each glass's atoms and volume at 0 K. Springs keep nitrogen atoms from pairing while a cell is hot, so a real melt might lose that nitrogen as gas. So fast a quench leaves more disorder than a real glass has, and the composition may really crystallise or unmix.", "cell": "Number 6 of 6. One cell's values scatter about the glass's.", "atoms_in_the_cell": {"N": 26, "Ti": 62, "Zn": 12}, "structure": {"method": "A learned potential's quench, relaxed in r²SCAN by VASP.", "cubic_cell_side_angstrom": 11.033, "positions_angstrom": {"N": [[0.54, 7.86, 5.74], [3.3, 9.65, 1.01], [1.34, 4.05, 10.6], [6.51, 10.91, 6.35], [3.79, 2.62, 1.01], [2.07, 4.58, 3.77], [4.27, 6.17, 10.83], [10.85, 10.28, 10.26], [9.64, 8.8, 7.83], [6.38, 7.82, 10.58], [2.57, 1.26, 9.91], [2.84, 6.5, 5.33], [6.22, 7.88, 6.55], [10.17, 6.58, 9.41], [3.6, 2.28, 4.95], [1.97, 7.3, 9.3], [9.71, 0.71, 1.92], [7.78, 3.16, 1.69], [7.36, 1.32, 3.91], [9.35, 2.4, 5.18], [4.67, 9.4, 4.5], [8.09, 5.21, 10.61], [0.8, 2.37, 7.86], [0.97, 2.73, 2.26], [2.23, 5.01, 7.83], [4.93, 9.71, 8.61]], "Ti": [[3.78, 0.35, 8.73], [8.34, 7.23, 10.06], [4.72, 2.49, 10.09], [6.06, 8.1, 8.63], [4.83, 9.42, 10.67], [10.07, 5.45, 0.26], [1.86, 9.43, 2.48], [8.05, 3.29, 3.74], [4.14, 0.65, 1.53], [3.34, 6.26, 3.3], [0.57, 4.25, 7.02], [10.17, 9.76, 1.23], [9.94, 2.87, 1.74], [0.9, 5.61, 9.4], [1.83, 10.47, 10.97], [10.76, 3.08, 9.56], [7.92, 9.12, 6.53], [4.51, 9.02, 2.5], [7.91, 3.14, 10.72], [5.65, 3.32, 1.54], [9.04, 4.88, 8.75], [5.45, 2.18, 3.99], [4.57, 6.59, 6.31], [3.0, 8.86, 8.59], [4.99, 9.57, 6.51], [9.17, 4.32, 5.96], [2.98, 4.33, 5.58], [9.91, 5.37, 3.06], [0.15, 3.1, 4.27], [4.84, 1.64, 6.52], [7.24, 6.15, 7.09], [9.11, 10.12, 9.12], [0.86, 0.57, 8.83], [9.4, 0.64, 3.95], [9.98, 0.96, 10.92], [3.54, 0.17, 4.23], [1.79, 6.91, 7.09], [7.19, 9.23, 0.85], [6.12, 5.39, 10.08], [10.35, 1.63, 6.68], [7.68, 1.15, 1.93], [7.74, 5.19, 1.6], [1.17, 4.71, 1.96], [10.04, 6.92, 7.15], [6.27, 10.7, 4.36], [5.47, 6.86, 1.24], [0.7, 0.79, 2.37], [2.81, 7.6, 0.25], [7.58, 1.55, 5.97], [2.94, 2.87, 3.01], [3.61, 6.12, 8.98], [6.49, 0.07, 8.32], [2.7, 8.53, 4.91], [6.0, 7.76, 4.46], [0.14, 9.51, 6.83], [2.02, 1.88, 6.18], [2.43, 3.18, 8.76], [0.83, 6.05, 4.7], [1.8, 2.29, 0.39], [10.67, 8.63, 4.11], [3.32, 4.54, 0.34], [0.21, 8.38, 9.45]], "Zn": [[6.28, 4.03, 5.79], [8.68, 1.64, 8.65], [6.42, 0.63, 10.83], [2.53, 10.53, 6.67], [5.68, 5.07, 3.61], [8.13, 9.16, 3.52], [8.95, 7.52, 1.87], [8.65, 6.84, 4.78], [4.8, 4.14, 7.78], [0.53, 7.26, 1.88], [6.93, 3.17, 8.14], [0.86, 10.97, 4.77]]}}, "density": {"method": "The volume that VASP's r²SCAN gave after the learned potential's quench.", "known_error": "Against 31 measured amorphous metals it was 3% high on average, and its root-mean-square error in a change was 9%.", "g_per_cm3": 5.09}, "resistivity": {"method": "Calculated by the Kubo–Greenwood formula, in r²SCAN without spin, by our plane-wave PAW DFT code, at 500 eV on a shifted 3×3×3 mesh. The formula's delta function is broadened to a half-width of 0.1 eV at 1/e of its height. The conductivity is averaged over the axes. The structure is VASP's relaxed one, with no thermal motion, so the temperature enters only by the Fermi function. Spin–orbit coupling, localisation beyond the cell, and a real sample's impurities, voids and surfaces are left out.", "known_error": "It narrowly missed our bar on 93 measured amorphous metals with under 40% of Mn, Fe and Co. It was about 10% low on average, and the root-mean-square error of the logarithm was 26% (32% among films), against 53% for one constant. By a split made afterwards, the 71 that are based on transition metals give 21% against 28%, with 83% of clearly different pairs in the right order, where our bar is 85%. All ten that measure over 300 µΩ cm came out at 0.4 to 0.7 of that. Only one of the 93 held nitrogen, and none was a boride or phosphide of an early transition metal.", "at_300_k_microohm_cm": 240.0, "at_other_broadenings_microohm_cm": {"0.05 eV": 246.0, "0.2 eV": 229.0, "0.4 eV": 216.0}, "notes_on_the_results": {"cautions": ["The ten checked alloys that were calculated at over 200 µΩ cm came out at 0.5 to 1.4 of their measured values, and mostly too low."]}}, "density_of_states": {"method": "Our sums over the same levels, in r²SCAN without spin, by our plane-wave PAW DFT code, each broadened by exp(−x²/s²) with s = 0.15 eV, and counting both spins.", "known_error": "It wasn't checked against measurements. A measured Sommerfeld coefficient is larger than the bare one, by the electrons' coupling to vibrations and spins.", "at_the_fermi_level_per_ev_and_atom": 0.65}, "run_times": ["r²SCAN ground state and Kubo–Greenwood sums in our DFT code (100 atoms): 194 s on 16 vCPUs (AMD EPYC)."]}